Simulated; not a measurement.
{"material": "Ir₂Si on O-terminated diamond(001)", "family": "contacts to diamond", "design": {"semiconductor": "diamond", "face": "(001)", "contact": "Ir2Si", "termination": "O"}, "name": "Ir₂Si on O-terminated diamond(001)", "semiconductor": "diamond", "semiconductor_face": "(001)", "contact": "Ir2Si", "contact_structure": "Co₂Si type", "contact_space_group": "Pnma", "spin": "none, so any magnetic order is left out", "terminating_element": "O", "segregated_element": null, "method": "Periodic cells of alternating semiconductor and contact, each with two interfaces and its own orientation of the contact, which takes the strain. The learned potential PET-MAD chose each cell's endings and arrangement. Our DFT code then relaxed all but the semiconductor's middle in r²SCAN (PAW, 480 eV). A barrier joins r²SCAN's Fermi level to the bulk's HSE06 band edges through the electrostatic potential in that middle, with spin–orbit coupling in the valence edge. It and the interface energy are means of the cell's two interfaces. The interface energy is against the bulk semiconductor and the strained contact, whose strain energy is the learned potential's, at the chemical potentials given, which are in the middle of any range that is left free, and against the pure element for any added atoms. That with no reservoir has each cell at the potentials that favour it least, of those that the two crystals allow. A relaxation has settled once its forces are under 0.12 eV/Å and the next step promises under 0.03 eV, or once they are under 0.35 eV/Å and two steps have gained under 0.03 eV.", "check_against_measurements": {"summary": "This method failed its comparison with measurements on such contacts. Against published hole barriers of 38 contacts on bare or terminated diamond, it was 0.62 eV off (root mean square), and 0.31 eV too high on average. The difference between two contacts or terminations was 0.66 eV off, which ties with the 0.67 eV of predicting none. Compounds and interface energies are unchecked. That comparison came before terminated faces were made to keep their order, and a rerun of most of those cases was no better. The calculated gap is 5.30 eV, against a measured 5.47 (as quoted by Baumann and Nemanich, Journal of Applied Physics 83, 2072, 1998). So these values are this method's, and aren't known to be a real contact's.", "properties": {}}, "notes": ["the interface energy includes the added atoms' binding, against their own gas or crystal, so it can be negative", "every interface is clean and at 0 K; the search lets the outer 3 to 4 Å of each crystal mix, which for a reactive metal can take up most or all of the contact, as that may be only 11 Å thick", "the search is short and can miss the lowest arrangement, and the barriers have no image lowering or band bending", "the k-mesh is shifted to leave out the zone's centre, so states at a band's very edge aren't sampled; a negative barrier means that the Fermi level lies in the band, and its size is rough", "VASP supplied the band edges' small steps from the k-mesh to the true extrema, and the spin–orbit shift", "each face has one terminating atom for each of its outer atoms, and the search favoured arrangements that keep that layer on it under the contact"], "electron_barrier_eV": 3.46, "hole_barrier_eV": 1.83, "hse06_band_gap_eV": 5.3, "interface_energy_J_per_m2": -0.96, "interface_energy_with_no_reservoir_J_per_m2": -0.65, "values_are": "means over the cells", "cells_without_a_result": 0, "barrier_standard_error_eV": 0.37, "barrier_standard_error_is": "from the 0.52 eV by which such a contact's cells usually scatter", "chemical_potentials_against_the_elements_eV": {"C": 0.0, "Ir": -0.37, "Si": -0.74}, "cells": [{"contact_face": "(001)", "contact_strains_percent": [-4.7, -5.2], "area_angstrom2": 38.0, "formula": "C132Ir27O12Si16", "electron_barrier_eV": 3.42, "hole_barrier_eV": 1.87, "interface_energy_J_per_m2": -1.38, "rough_electron_barriers_at_the_semiconductors_upper_and_lower_faces_from_the_field_in_its_middle_eV": [3.66, 3.19], "k_mesh": [6, 4, 1], "largest_force_eV_per_angstrom": 0.186, "relaxation_settled": true, "thickest_mixed_layer_angstrom": 0.0, "contact_atoms": 43, "contact_atoms_over_3.6_angstrom_from_the_semiconductors": 40, "structure_from_the_learned_potential": {"lattice_angstrom": [[5.035, 0.0, 0.0], [0.0, 7.553, 0.0], [-2.226, 1.835, 38.466]], "species": ["Ir", "Ir", "Ir", "Ir", "Si", "Si", "Ir", "Ir", "Ir", "Ir", "Si", "Si", "O", "O", "O", "O", "O", "O", "C", "C", "C", "C", "C", "C", "C", "C", "C", "C", "C", "C", "C", "C", "C", "C", "C", "C", "C", "C", "C", "C", "C", "C", "C", "C", "C", "C", "C", "C", "C", "C", "C", "C", "C", "C", "C", "C", "C", "C", "C", "C", "C", "C", "C", "C", "C", "C", "C", "C", "C", "C", "C", "C", "C", "C", "C", "C", "C", "C", "C", "C", "C", "C", "C", "C", "C", "C", "C", "C", "C", "C", "C", "C", "C", "C", "C", "C", "C", "C", "C", "C", "C", "C", "C", "C", "C", "C", "C", "C", "C", "C", "C", "C", "C", "C", "C", "C", "C", "C", "C", "C", "C", "C", "C", "C", "C", "C", "C", "C", "C", "C", "C", "C", "C", "C", "C", "C", "C", "C", "C", "C", "C", "C", "C", "C", "C", "C", "C", "C", "C", "C", "O", "O", "O", "O", "O", "O", "Si", "Si", "Ir", "Ir", "Ir", "Si", "Si", "Ir", "Ir", "Ir", "Ir", "Si", "Si", "Ir", "Ir", "Ir", "Ir", "Si", "Si", "Ir", "Ir", "Ir", "Ir", "Si", "Si", "Ir", "Ir", "Ir", "Ir", "Si", "Si"], "cartesian_positions_angstrom": [[3.665, 6.438, -15.152], [3.668, 2.652, -15.07], [1.143, 6.489, -14.43], [1.101, 2.62, -14.342], [2.274, 4.549, -13.613], [2.174, 0.789, -13.339], [4.63, 4.673, -13.116], [4.554, 0.636, -13.059], [2.587, 6.37, -12.18], [2.64, 2.755, -12.074], [0.177, 2.655, -12.024], [4.999, 6.384, -11.428], [1.177, 6.315, -10.218], [3.821, 6.304, -10.186], [2.555, 3.838, -9.704], [0.019, 1.23, -9.694], [2.542, 1.188, -9.688], [0.022, 3.81, -9.7], [3.793, 3.783, -8.873], [0.837, 6.304, -8.876], [1.258, 3.783, -8.878], [3.789, 1.24, -8.863], [1.268, 1.246, -8.867], [4.198, 6.294, -8.857], [1.228, 5.045, -8.032], [3.786, 2.512, -8.017], [1.266, 2.516, -8.014], [1.228, 7.548, -8.02], [3.816, 5.041, -8.02], [3.827, 7.545, -8.013], [2.525, 7.518, -7.158], [2.517, 5.069, -7.164], [2.528, 2.52, -7.128], [5.04, 2.516, -7.118], [5.044, 5.014, -7.09], [5.046, 0.027, -7.079], [2.521, 3.79, -6.245], [2.52, 1.253, -6.246], [2.522, 6.295, -6.24], [0.004, 3.77, -6.224], [5.038, 6.293, -6.214], [0.008, 1.266, -6.213], [3.778, 3.775, -5.343], [1.264, 3.78, -5.339], [1.265, 6.295, -5.342], [3.778, 6.294, -5.336], [3.777, 1.264, -5.339], [1.268, 1.264, -5.333], [1.265, 2.521, -4.447], [3.777, 5.033, -4.454], [3.777, 7.557, -4.454], [3.77, 2.521, -4.45], [1.258, -0.001, -4.453], [1.259, 5.041, -4.453], [2.518, 0.0, -3.561], [2.518, 2.518, -3.561], [2.518, 5.036, -3.561], [0.0, 0.0, -3.561], [0.0, 2.518, -3.561], [0.0, 5.036, -3.561], [2.518, 1.259, -2.67], [2.518, 3.777, -2.67], [2.518, 6.294, -2.67], [0.0, 1.259, -2.67], [0.0, 3.777, -2.67], [5.036, 6.294, -2.67], [3.777, 6.294, -1.78], [3.777, 1.259, -1.78], [3.777, 3.777, -1.78], [1.259, 6.294, -1.78], [1.259, 1.259, -1.78], [1.259, 3.777, -1.78], [3.777, 7.553, -0.89], [3.777, 2.518, -0.89], [3.777, 5.036, -0.89], [1.259, 7.553, -0.89], [1.259, 2.518, -0.89], [1.259, 5.036, -0.89], [0.0, 5.036, 0.0], [0.0, 0.0, 0.0], [0.0, 2.518, 0.0], [2.518, 5.036, 0.0], [2.518, 0.0, 0.0], [2.518, 2.518, 0.0], [0.0, 6.294, 0.89], [0.0, 1.259, 0.89], [0.0, 3.777, 0.89], [2.518, 6.294, 0.89], [2.518, 1.259, 0.89], [2.518, 3.777, 0.89], [1.259, 3.777, 1.78], [1.259, 6.294, 1.78], [1.259, 1.259, 1.78], [3.777, 3.777, 1.78], [3.777, 6.294, 1.78], [3.777, 1.259, 1.78], [1.259, 5.036, 2.67], [1.259, 7.553, 2.67], [1.259, 2.518, 2.67], [3.777, 5.036, 2.67], [3.777, 7.553, 2.67], [3.777, 2.518, 2.67], [2.518, 2.518, 3.561], [2.518, 5.036, 3.561], [2.518, 0.0, 3.561], [5.036, 2.518, 3.561], [5.036, 5.036, 3.561], [5.036, 0.0, 3.561], [2.516, 3.779, 4.444], [2.515, 1.255, 4.446], [2.52, 6.296, 4.448], [-0.001, 1.259, 4.454], [-0.0, 6.293, 4.451], [-0.002, 3.777, 4.452], [3.763, 1.26, 5.339], [3.766, 3.788, 5.334], [1.268, 1.257, 5.337], [1.266, 3.779, 5.336], [3.772, 6.292, 5.337], [1.265, 6.298, 5.339], [1.265, 2.52, 6.219], [3.768, 2.529, 6.21], [3.77, 5.041, 6.228], [3.772, 7.545, 6.228], [1.264, 7.55, 6.231], [1.27, 5.04, 6.232], [-0.005, 2.524, 7.068], [5.033, 5.036, 7.089], [5.036, -0.003, 7.095], [2.521, 2.513, 7.126], [2.517, 7.542, 7.148], [2.524, 5.055, 7.15], [-0.002, 1.292, 7.939], [-0.006, 3.756, 7.947], [-0.004, 6.286, 7.967], [2.522, 1.233, 8.026], [2.522, 3.805, 8.028], [2.515, 6.294, 8.109], [1.222, 1.263, 8.859], [3.817, 3.785, 8.883], [3.817, 1.258, 8.878], [1.217, 3.787, 8.879], [3.847, 6.282, 8.956], [1.181, 6.282, 8.944], [3.779, 2.521, 9.706], [0.848, 0.024, 9.706], [1.262, 2.522, 9.701], [4.211, 0.028, 9.732], [4.201, 5.003, 9.769], [0.827, 5.003, 9.787], [2.529, 2.523, 10.516], [0.016, 2.505, 10.537], [1.283, 0.096, 11.011], [3.796, 4.926, 11.078], [3.928, 0.11, 11.087], [1.197, 4.918, 11.11], [4.996, 4.662, 12.23], [0.169, 0.487, 12.212], [2.849, 0.693, 12.932], [4.933, 2.592, 13.649], [4.915, 6.408, 13.919], [2.631, 2.642, 14.171], [2.555, 6.364, 14.263], [1.435, 4.465, 14.872], [1.402, 0.771, 15.13], [3.96, 4.454, 15.626], [3.938, 0.746, 15.734], [4.994, 6.337, 16.601], [5.016, 2.642, 16.635], [2.331, 6.292, 16.813], [2.331, 2.693, 16.847], [0.633, 0.701, 17.941], [0.585, 4.505, 18.078], [2.974, 0.719, 18.126], [2.929, 4.499, 18.397], [4.01, 6.444, 19.12], [4.021, 2.548, 19.123], [1.492, 6.441, 19.943], [1.501, 2.546, 19.93], [0.468, 0.716, 20.954], [0.418, 4.496, 20.682], [3.17, 0.716, 21.088], [3.118, 4.494, 20.99], [4.816, 6.318, 22.266], [4.849, 2.673, 22.221], [2.438, 6.355, 22.375], [2.482, 2.63, 22.413]]}, "structure_relaxed_in_r2scan": {"lattice_angstrom": [[5.035, 0.0, 0.0], [0.0, 7.553, 0.0], [-2.156, 2.384, 39.035]], "species": ["Ir", "Ir", "Ir", "Ir", "Si", "Si", "Ir", "Ir", "Ir", "Ir", "Si", "Si", "O", "O", "O", "O", "O", "O", "C", "C", "C", "C", "C", "C", "C", "C", "C", "C", "C", "C", "C", "C", "C", "C", "C", "C", "C", "C", "C", "C", "C", "C", "C", "C", "C", "C", "C", "C", "C", "C", "C", "C", "C", "C", "C", "C", "C", "C", "C", "C", "C", "C", "C", "C", "C", "C", "C", "C", "C", "C", "C", "C", "C", "C", "C", "C", "C", "C", "C", "C", "C", "C", "C", "C", "C", "C", "C", "C", "C", "C", "C", "C", "C", "C", "C", "C", "C", "C", "C", "C", "C", "C", "C", "C", "C", "C", "C", "C", "C", "C", "C", "C", "C", "C", "C", "C", "C", "C", "C", "C", "C", "C", "C", "C", "C", "C", "C", "C", "C", "C", "C", "C", "C", "C", "C", "C", "C", "C", "C", "C", "C", "C", "C", "C", "C", "C", "C", "C", "C", "C", "O", "O", "O", "O", "O", "O", "Si", "Si", "Ir", "Ir", "Ir", "Si", "Si", "Ir", "Ir", "Ir", "Ir", "Si", "Si", "Ir", "Ir", "Ir", "Ir", "Si", "Si", "Ir", "Ir", "Ir", "Ir", "Si", "Si", "Ir", "Ir", "Ir", "Ir", "Si", "Si"], "cartesian_positions_angstrom": [[3.629, 5.954, -15.475], [3.673, 2.094, -15.455], [1.089, 6.268, -14.76], [1.131, 1.895, -14.699], [1.997, 4.08, -14.436], [2.138, 0.283, -13.224], [5.165, 4.387, -12.881], [4.553, 0.191, -13.175], [2.845, 5.529, -12.877], [2.98, 2.634, -12.836], [0.384, 2.182, -12.35], [4.982, 6.212, -11.373], [1.186, 6.307, -10.207], [3.797, 6.287, -10.165], [2.517, 3.833, -9.676], [0.002, 1.229, -9.697], [2.515, 1.205, -9.678], [-0.005, 3.815, -9.687], [3.777, 3.795, -8.863], [0.821, 6.292, -8.887], [1.253, 3.797, -8.867], [3.772, 1.242, -8.871], [1.256, 1.244, -8.868], [4.198, 6.289, -8.865], [1.221, 5.048, -8.017], [3.774, 2.517, -8.021], [1.259, 2.52, -8.021], [1.218, 7.541, -8.025], [3.815, 5.046, -8.007], [3.814, 7.542, -8.017], [2.515, 7.526, -7.162], [2.518, 5.067, -7.155], [2.517, 2.515, -7.128], [5.034, 2.515, -7.121], [5.037, 5.006, -7.078], [5.036, 0.03, -7.084], [2.517, 3.783, -6.248], [2.517, 1.25, -6.244], [2.519, 6.299, -6.245], [0.001, 3.763, -6.215], [5.037, 6.296, -6.218], [-0.001, 1.269, -6.213], [3.772, 3.776, -5.342], [1.264, 3.775, -5.341], [1.262, 6.295, -5.342], [3.776, 6.294, -5.342], [3.772, 1.261, -5.336], [1.262, 1.261, -5.338], [1.266, 2.52, -4.449], [3.774, 5.035, -4.451], [3.774, 7.552, -4.45], [3.77, 2.521, -4.449], [1.262, -0.0, -4.45], [1.261, 5.035, -4.451], [2.518, 0.0, -3.561], [2.518, 2.518, -3.561], [2.518, 5.036, -3.561], [0.0, 0.0, -3.561], [0.0, 2.518, -3.561], [0.0, 5.036, -3.561], [2.518, 1.259, -2.67], [2.518, 3.777, -2.67], [2.518, 6.294, -2.67], [0.0, 1.259, -2.67], [0.0, 3.777, -2.67], [5.036, 6.294, -2.67], [3.777, 6.294, -1.78], [3.777, 1.259, -1.78], [3.777, 3.777, -1.78], [1.259, 6.294, -1.78], [1.259, 1.259, -1.78], [1.259, 3.777, -1.78], [3.777, 7.553, -0.89], [3.777, 2.518, -0.89], [3.777, 5.036, -0.89], [1.259, 7.553, -0.89], [1.259, 2.518, -0.89], [1.259, 5.036, -0.89], [0.0, 5.036, 0.0], [0.0, 0.0, 0.0], [0.0, 2.518, 0.0], [2.518, 5.036, 0.0], [2.518, 0.0, 0.0], [2.518, 2.518, 0.0], [0.0, 6.294, 0.89], [0.0, 1.259, 0.89], [0.0, 3.777, 0.89], [2.518, 6.294, 0.89], [2.518, 1.259, 0.89], [2.518, 3.777, 0.89], [1.259, 3.777, 1.78], [1.259, 6.294, 1.78], [1.259, 1.259, 1.78], [3.777, 3.777, 1.78], [3.777, 6.294, 1.78], [3.777, 1.259, 1.78], [1.259, 5.036, 2.67], [1.259, 7.553, 2.67], [1.259, 2.518, 2.67], [3.777, 5.036, 2.67], [3.777, 7.553, 2.67], [3.777, 2.518, 2.67], [2.518, 2.518, 3.561], [2.518, 5.036, 3.561], [2.518, 0.0, 3.561], [5.036, 2.518, 3.561], [5.036, 5.036, 3.561], [5.036, 0.0, 3.561], [2.518, 3.779, 4.446], [2.517, 1.257, 4.447], [2.517, 6.294, 4.45], [-0.0, 1.257, 4.454], [-0.0, 6.294, 4.454], [0.001, 3.779, 4.454], [3.766, 1.256, 5.339], [3.767, 3.78, 5.339], [1.268, 1.255, 5.341], [1.27, 3.781, 5.341], [3.771, 6.293, 5.343], [1.264, 6.294, 5.344], [1.269, 2.52, 6.222], [3.765, 2.52, 6.22], [3.769, 5.038, 6.237], [3.768, 7.547, 6.234], [1.264, 7.547, 6.238], [1.268, 5.041, 6.24], [-0.002, 2.522, 7.071], [5.034, 5.032, 7.1], [5.032, -0.001, 7.099], [2.519, 2.52, 7.141], [2.518, 7.537, 7.16], [2.52, 5.047, 7.164], [-0.002, 1.293, 7.944], [-0.0, 3.749, 7.959], [-0.002, 6.286, 7.972], [2.519, 1.232, 8.034], [2.519, 3.805, 8.051], [2.516, 6.29, 8.12], [1.221, 1.256, 8.869], [3.818, 3.783, 8.899], [3.816, 1.257, 8.883], [1.219, 3.783, 8.9], [3.846, 6.293, 8.964], [1.185, 6.29, 8.956], [3.777, 2.514, 9.718], [0.837, 0.026, 9.72], [1.26, 2.512, 9.713], [4.216, 0.031, 9.745], [4.209, 5.012, 9.782], [0.822, 5.008, 9.792], [2.523, 2.502, 10.526], [0.01, 2.503, 10.548], [1.266, 0.101, 11.015], [3.807, 4.935, 11.093], [3.907, 0.112, 11.088], [1.202, 4.923, 11.113], [5.01, 4.678, 12.266], [0.141, 0.497, 12.211], [2.812, 0.662, 13.051], [4.922, 2.579, 13.586], [5.018, 6.437, 13.922], [2.616, 2.738, 14.031], [2.604, 6.337, 14.409], [1.445, 4.424, 14.957], [1.408, 0.902, 15.221], [3.966, 4.499, 15.676], [3.934, 0.726, 15.752], [4.91, 6.36, 16.771], [5.072, 2.653, 16.573], [2.28, 6.326, 16.889], [2.389, 2.707, 16.963], [0.587, 0.755, 17.991], [0.551, 4.49, 18.108], [2.933, 0.731, 18.22], [2.868, 4.519, 18.528], [3.988, 6.459, 19.21], [3.976, 2.56, 19.239], [1.463, 6.498, 20.015], [1.455, 2.52, 19.982], [0.458, 0.732, 21.147], [0.351, 4.516, 20.638], [3.118, 0.764, 21.255], [3.038, 4.498, 21.099], [4.79, 6.296, 22.308], [4.918, 2.75, 22.24], [2.367, 6.385, 22.48], [2.579, 2.657, 22.62]]}}, {"contact_face": "(010)", "contact_strains_percent": [-1.5, -4.7], "area_angstrom2": 38.0, "formula": "C126Ir29O12Si16", "electron_barrier_eV": 3.5, "hole_barrier_eV": 1.8, "interface_energy_J_per_m2": -0.54, "rough_electron_barriers_at_the_semiconductors_upper_and_lower_faces_from_the_field_in_its_middle_eV": [3.04, 3.96], "k_mesh": [6, 4, 1], "largest_force_eV_per_angstrom": 0.169, "relaxation_settled": true, "thickest_mixed_layer_angstrom": 0.0, "contact_atoms": 45, "contact_atoms_over_3.6_angstrom_from_the_semiconductors": 36, "structure_from_the_learned_potential": {"lattice_angstrom": [[5.035, 0.0, 0.0], [0.0, 7.553, 0.0], [-2.451, -1.611, 37.852]], "species": ["Ir", "Ir", "Ir", "Ir", "Si", "Si", "Ir", "Ir", "Ir", "Ir", "Si", "Si", "O", "O", "O", "O", "O", "O", "C", "C", "C", "C", "C", "C", "C", "C", "C", "C", "C", "C", "C", "C", "C", "C", "C", "C", "C", "C", "C", "C", "C", "C", "C", "C", "C", "C", "C", "C", "C", "C", "C", "C", "C", "C", "C", "C", "C", "C", "C", "C", "C", "C", "C", "C", "C", "C", "C", "C", "C", "C", "C", "C", "C", "C", "C", "C", "C", "C", "C", "C", "C", "C", "C", "C", "C", "C", "C", "C", "C", "C", "C", "C", "C", "C", "C", "C", "C", "C", "C", "C", "C", "C", "C", "C", "C", "C", "C", "C", "C", "C", "C", "C", "C", "C", "C", "C", "C", "C", "C", "C", "C", "C", "C", "C", "C", "C", "C", "C", "C", "C", "C", "C", "C", "C", "C", "C", "C", "C", "C", "C", "C", "C", "C", "C", "O", "O", "O", "O", "O", "O", "Si", "Ir", "Si", "Ir", "Si", "Si", "Ir", "Ir", "Ir", "Si", "Ir", "Si", "Ir", "Ir", "Ir", "Ir", "Ir", "Si", "Si", "Ir", "Ir", "Si", "Ir", "Si", "Ir", "Ir", "Ir", "Ir", "Ir", "Si", "Si", "Ir", "Ir"], "cartesian_positions_angstrom": [[4.523, 5.147, -14.184], [2.012, 2.36, -14.17], [0.182, 0.293, -14.163], [2.702, 7.214, -14.135], [4.375, 2.56, -14.108], [1.852, 4.95, -14.103], [0.438, 3.374, -12.204], [2.95, 4.148, -12.196], [3.684, 1.227, -12.124], [1.096, 6.295, -12.124], [1.282, 1.181, -11.721], [3.793, 6.325, -11.717], [1.282, 6.153, -10.124], [3.722, 1.408, -10.12], [1.291, 1.268, -10.095], [3.699, 6.274, -10.09], [0.023, 3.781, -9.694], [2.539, 3.774, -9.665], [0.81, 6.27, -8.891], [4.191, 1.28, -8.891], [3.779, 3.774, -8.853], [0.824, 1.255, -8.837], [1.243, 3.775, -8.849], [4.186, 6.287, -8.84], [1.167, -0.006, -8.03], [3.843, -0.003, -8.03], [3.818, 2.517, -8.003], [1.21, 2.51, -8.006], [1.206, 5.033, -8.0], [3.813, 5.037, -7.998], [2.508, 7.547, -7.206], [2.513, 2.496, -7.16], [2.509, 5.055, -7.156], [-0.007, 5.009, -7.062], [-0.007, 2.545, -7.067], [-0.014, 7.552, -7.062], [2.511, 1.251, -6.267], [2.517, 3.776, -6.248], [2.517, 6.296, -6.259], [-0.008, 1.26, -6.197], [-0.001, 6.294, -6.196], [-0.001, 3.776, -6.184], [1.262, 1.256, -5.344], [3.759, 1.253, -5.345], [1.264, 3.776, -5.33], [3.767, 6.295, -5.337], [3.767, 3.772, -5.328], [1.267, 6.298, -5.339], [1.264, 0.003, -4.451], [3.773, -0.002, -4.449], [1.268, 5.036, -4.448], [1.269, 2.514, -4.448], [3.768, 2.511, -4.447], [3.768, 5.033, -4.448], [2.518, 0.0, -3.561], [2.518, 2.518, -3.561], [2.518, 5.036, -3.561], [0.0, 0.0, -3.561], [0.0, 2.518, -3.561], [0.0, 5.036, -3.561], [2.518, 1.259, -2.67], [2.518, 3.777, -2.67], [2.518, 6.294, -2.67], [0.0, 1.259, -2.67], [0.0, 3.777, -2.67], [5.036, 6.294, -2.67], [3.777, 6.294, -1.78], [3.777, 1.259, -1.78], [3.777, 3.777, -1.78], [1.259, 6.294, -1.78], [1.259, 1.259, -1.78], [1.259, 3.777, -1.78], [3.777, 7.553, -0.89], [3.777, 2.518, -0.89], [3.777, 5.036, -0.89], [1.259, 7.553, -0.89], [1.259, 2.518, -0.89], [1.259, 5.036, -0.89], [0.0, 5.036, 0.0], [0.0, 0.0, 0.0], [0.0, 2.518, 0.0], [2.518, 5.036, 0.0], [2.518, 0.0, 0.0], [2.518, 2.518, 0.0], [0.0, 6.294, 0.89], [0.0, 1.259, 0.89], [0.0, 3.777, 0.89], [2.518, 6.294, 0.89], [2.518, 1.259, 0.89], [2.518, 3.777, 0.89], [1.259, 3.777, 1.78], [1.259, 6.294, 1.78], [1.259, 1.259, 1.78], [3.777, 3.777, 1.78], [3.777, 6.294, 1.78], [3.777, 1.259, 1.78], [1.259, 5.036, 2.67], [1.259, 7.553, 2.67], [1.259, 2.518, 2.67], [3.777, 5.036, 2.67], [3.777, 7.553, 2.67], [3.777, 2.518, 2.67], [2.518, 2.518, 3.561], [2.518, 5.036, 3.561], [2.518, 0.0, 3.561], [5.036, 2.518, 3.561], [5.036, 5.036, 3.561], [5.036, 0.0, 3.561], [0.0, 1.26, 4.444], [2.516, 3.778, 4.445], [-0.003, 3.78, 4.446], [2.516, 1.261, 4.443], [0.002, 6.288, 4.454], [2.517, 6.289, 4.454], [3.774, 3.783, 5.328], [3.777, 1.259, 5.326], [1.258, 6.291, 5.348], [1.258, 1.269, 5.334], [1.257, 3.777, 5.333], [3.777, 6.287, 5.354], [3.779, 2.523, 6.199], [1.261, 0.015, 6.219], [3.773, 0.01, 6.224], [1.257, 2.533, 6.228], [3.774, 5.019, 6.25], [1.26, 5.02, 6.24], [2.559, 2.529, 7.102], [4.995, 2.528, 7.097], [2.497, 0.013, 7.104], [0.022, 0.014, 7.098], [0.016, 5.013, 7.142], [2.504, 5.012, 7.149], [2.505, 6.315, 7.992], [-0.003, 6.313, 7.996], [2.533, 1.318, 8.014], [0.0, 1.313, 8.014], [5.032, 3.74, 8.048], [2.519, 3.735, 8.075], [3.785, 1.077, 8.744], [3.765, 6.321, 8.811], [1.25, 6.292, 8.834], [1.273, 1.67, 8.852], [1.248, 3.327, 8.883], [3.786, 3.844, 8.969], [3.765, 0.019, 9.592], [3.755, 5.237, 9.671], [1.301, 6.226, 10.047], [3.829, 3.04, 10.071], [1.27, 1.174, 10.123], [1.235, 3.71, 10.197], [4.953, 3.572, 11.299], [4.973, 5.876, 11.656], [1.619, 1.232, 11.699], [0.49, 2.554, 13.241], [1.315, 4.832, 13.343], [3.831, 7.074, 13.373], [3.038, 1.823, 13.422], [1.242, 7.301, 13.477], [3.629, 4.505, 13.551], [4.406, 3.281, 15.513], [0.28, 5.578, 15.474], [1.957, 1.011, 15.484], [2.796, 6.279, 15.493], [4.614, 0.844, 15.558], [2.018, 3.438, 15.556], [0.466, 2.494, 17.607], [2.989, 1.795, 17.573], [1.33, 4.771, 17.544], [3.858, 7.068, 17.55], [3.7, 4.591, 17.55], [1.191, 7.252, 17.566], [4.435, 3.289, 19.628], [0.261, 5.567, 19.593], [1.916, 0.996, 19.62], [2.78, 6.268, 19.601], [4.575, 0.817, 19.63], [2.07, 3.466, 19.633], [0.472, 2.49, 21.7], [2.992, 1.797, 21.704], [1.325, 4.786, 21.676], [3.841, 7.058, 21.674], [3.708, 4.595, 21.639], [1.181, 7.248, 21.631]]}, "structure_relaxed_in_r2scan": {"lattice_angstrom": [[5.035, 0.0, 0.0], [0.0, 7.553, 0.0], [-2.343, -1.555, 37.899]], "species": ["Ir", "Ir", "Ir", "Ir", "Si", "Si", "Ir", "Ir", "Ir", "Ir", "Si", "Si", "O", "O", "O", "O", "O", "O", "C", "C", "C", "C", "C", "C", "C", "C", "C", "C", "C", "C", "C", "C", "C", "C", "C", "C", "C", "C", "C", "C", "C", "C", "C", "C", "C", "C", "C", "C", "C", "C", "C", "C", "C", "C", "C", "C", "C", "C", "C", "C", "C", "C", "C", "C", "C", "C", "C", "C", "C", "C", "C", "C", "C", "C", "C", "C", "C", "C", "C", "C", "C", "C", "C", "C", "C", "C", "C", "C", "C", "C", "C", "C", "C", "C", "C", "C", "C", "C", "C", "C", "C", "C", "C", "C", "C", "C", "C", "C", "C", "C", "C", "C", "C", "C", "C", "C", "C", "C", "C", "C", "C", "C", "C", "C", "C", "C", "C", "C", "C", "C", "C", "C", "C", "C", "C", "C", "C", "C", "C", "C", "C", "C", "C", "C", "O", "O", "O", "O", "O", "O", "Si", "Ir", "Si", "Ir", "Si", "Si", "Ir", "Ir", "Ir", "Si", "Ir", "Si", "Ir", "Ir", "Ir", "Ir", "Ir", "Si", "Si", "Ir", "Ir", "Si", "Ir", "Si", "Ir", "Ir", "Ir", "Ir", "Ir", "Si", "Si", "Ir", "Ir"], "cartesian_positions_angstrom": [[4.44, 5.095, -14.155], [1.922, 2.345, -14.154], [0.092, 0.285, -14.24], [2.617, 7.166, -14.222], [4.264, 2.541, -14.112], [1.748, 4.914, -14.116], [0.276, 3.396, -12.2], [2.807, 4.15, -12.193], [3.675, 1.053, -12.129], [1.069, 6.405, -12.136], [1.224, 1.266, -11.736], [3.774, 6.229, -11.685], [1.293, 6.198, -10.129], [3.698, 1.397, -10.115], [1.285, 1.338, -10.114], [3.701, 6.225, -10.069], [0.018, 3.784, -9.712], [2.534, 3.782, -9.674], [0.821, 6.283, -8.892], [4.185, 1.27, -8.89], [3.785, 3.774, -8.855], [0.822, 1.274, -8.86], [1.244, 3.782, -8.858], [4.196, 6.28, -8.832], [1.174, 0.004, -8.049], [3.849, -0.002, -8.033], [3.82, 2.516, -8.007], [1.214, 2.516, -8.014], [1.216, 5.041, -8.011], [3.823, 5.033, -7.999], [2.511, 7.554, -7.216], [2.516, 2.494, -7.162], [2.516, 5.057, -7.158], [0.004, 5.002, -7.065], [-0.001, 2.55, -7.069], [-0.001, 7.556, -7.064], [2.516, 1.249, -6.268], [2.515, 3.775, -6.254], [2.515, 6.305, -6.269], [0.0, 1.265, -6.204], [0.004, 6.291, -6.204], [0.002, 3.775, -6.184], [1.265, 1.258, -5.343], [3.769, 1.258, -5.345], [1.269, 3.775, -5.331], [3.77, 6.295, -5.347], [3.767, 3.776, -5.335], [1.267, 6.296, -5.341], [1.265, 0.001, -4.451], [3.771, -0.001, -4.454], [1.268, 5.036, -4.449], [1.268, 2.516, -4.448], [3.767, 2.517, -4.45], [3.767, 5.037, -4.451], [2.518, 0.0, -3.561], [2.518, 2.518, -3.561], [2.518, 5.036, -3.561], [0.0, 0.0, -3.561], [0.0, 2.518, -3.561], [0.0, 5.036, -3.561], [2.518, 1.259, -2.67], [2.518, 3.777, -2.67], [2.518, 6.294, -2.67], [0.0, 1.259, -2.67], [0.0, 3.777, -2.67], [5.036, 6.294, -2.67], [3.777, 6.294, -1.78], [3.777, 1.259, -1.78], [3.777, 3.777, -1.78], [1.259, 6.294, -1.78], [1.259, 1.259, -1.78], [1.259, 3.777, -1.78], [3.777, 7.553, -0.89], [3.777, 2.518, -0.89], [3.777, 5.036, -0.89], [1.259, 7.553, -0.89], [1.259, 2.518, -0.89], [1.259, 5.036, -0.89], [0.0, 5.036, 0.0], [0.0, 0.0, 0.0], [0.0, 2.518, 0.0], [2.518, 5.036, 0.0], [2.518, 0.0, 0.0], [2.518, 2.518, 0.0], [0.0, 6.294, 0.89], [0.0, 1.259, 0.89], [0.0, 3.777, 0.89], [2.518, 6.294, 0.89], [2.518, 1.259, 0.89], [2.518, 3.777, 0.89], [1.259, 3.777, 1.78], [1.259, 6.294, 1.78], [1.259, 1.259, 1.78], [3.777, 3.777, 1.78], [3.777, 6.294, 1.78], [3.777, 1.259, 1.78], [1.259, 5.036, 2.67], [1.259, 7.553, 2.67], [1.259, 2.518, 2.67], [3.777, 5.036, 2.67], [3.777, 7.553, 2.67], [3.777, 2.518, 2.67], [2.518, 2.518, 3.561], [2.518, 5.036, 3.561], [2.518, 0.0, 3.561], [5.036, 2.518, 3.561], [5.036, 5.036, 3.561], [5.036, 0.0, 3.561], [-0.0, 1.261, 4.447], [2.517, 3.778, 4.452], [-0.001, 3.779, 4.448], [2.517, 1.261, 4.446], [-0.003, 6.29, 4.456], [2.519, 6.29, 4.454], [3.778, 3.779, 5.336], [3.775, 1.263, 5.331], [1.26, 6.289, 5.339], [1.259, 1.266, 5.336], [1.256, 3.774, 5.343], [3.774, 6.292, 5.355], [3.774, 2.524, 6.212], [1.256, 0.006, 6.21], [3.775, 0.015, 6.23], [1.259, 2.525, 6.242], [3.776, 5.019, 6.252], [1.26, 5.021, 6.243], [2.56, 2.524, 7.117], [4.992, 2.526, 7.112], [2.487, 0.016, 7.102], [0.025, 0.019, 7.106], [0.014, 5.018, 7.144], [2.504, 5.009, 7.149], [2.503, 6.312, 7.982], [0.004, 6.314, 7.99], [2.528, 1.292, 8.021], [-0.013, 1.292, 8.025], [5.031, 3.746, 8.065], [2.524, 3.735, 8.092], [3.776, 1.108, 8.802], [3.764, 6.343, 8.81], [1.254, 6.297, 8.834], [1.265, 1.661, 8.858], [1.248, 3.344, 8.902], [3.786, 3.885, 9.005], [3.772, -0.033, 9.611], [3.754, 5.241, 9.645], [1.298, 6.256, 10.049], [3.83, 3.115, 10.138], [1.26, 1.191, 10.139], [1.245, 3.733, 10.205], [4.971, 3.628, 11.31], [4.987, 5.922, 11.674], [1.611, 1.249, 11.723], [0.518, 2.613, 13.236], [1.333, 4.844, 13.377], [3.841, 7.102, 13.413], [3.051, 1.836, 13.428], [1.268, 7.304, 13.484], [3.646, 4.559, 13.592], [4.427, 3.304, 15.541], [0.321, 5.581, 15.526], [1.964, 1.035, 15.494], [2.829, 6.328, 15.516], [4.646, 0.884, 15.54], [2.061, 3.454, 15.576], [0.509, 2.534, 17.619], [3.03, 1.802, 17.58], [1.373, 4.811, 17.574], [3.895, 7.084, 17.562], [3.719, 4.623, 17.587], [1.2, 7.28, 17.597], [4.468, 3.314, 19.649], [0.284, 5.587, 19.621], [1.944, 1.046, 19.644], [2.802, 6.325, 19.627], [4.617, 0.877, 19.657], [2.118, 3.48, 19.65], [0.5, 2.536, 21.739], [3.017, 1.824, 21.744], [1.372, 4.81, 21.678], [3.891, 7.105, 21.682], [3.72, 4.639, 21.659], [1.202, 7.28, 21.657]]}}], "notes_on_the_results": {"notes": ["the search could add or remove atoms at the chemical potentials given, as if from a reservoir, and the interface energy includes what that gained; had the two crystals been their only source, with pure elements left over, the same cells would give −0.65 J/m², or less if those elements reacted in turn"]}, "run_times": ["structure search with the learned potential PET-MAD, 2 runs (183 to 187 atoms): 1,070 to 1,370 s each on 16 vCPUs (AMD EPYC, Intel Xeon).", "r²SCAN relaxation in our DFT code, 2 runs (183 to 187 atoms): 548 to 837 s each on 16 vCPUs (AMD EPYC, Intel Xeon).", "r²SCAN single point in our DFT code, 2 runs (183 to 187 atoms): 698 to 898 s each on 16 vCPUs (Intel Xeon)."]}